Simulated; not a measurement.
{"material": "Pm-3m Ni₃Ge(110) on Pnma GeSe(100)", "family": "metals on semiconductors and insulators", "design": {"substrate": "GeSe", "film": "Ni3Ge", "fit": 1}, "method": "One abrupt interface between two stoichiometric slabs in vacuum, at 0 K, with the film strained to the substrate. Indices are on the axes of each space group's standard setting. Each crystal was relaxed beforehand in r²SCAN+rVV10 in VASP. The learned potential PET-MAD ranked its faces and endings, and with D3 chose the arrangement, and but for magnetic metals and some other magnets set the film's thinning and inner displacements and each slab's far face, which DFT holds as they are. r²SCAN+rVV10 in our DFT code (PAW, 480 eV, dipole correction) relaxed up to 6 Å on each side of the interface, and the same atoms of each slab alone, for up to three pairs of endings. The values are those of the pair with the highest work of separation less the cost of its two cuts, which is the potential's less what the bare slabs gain in DFT. Band edges are those of the unstrained bulk crystals in HSE06, plus any spin–orbit shift from r²SCAN in VASP, lined up by the atoms' potentials in each slab's middle, and followed to the interface along any field there.", "check_against_measurements": {"summary": "The barriers were compared with published measurements on 249 pairs, whatever face was measured and with a pair's two barriers related by its measured gap, and were 0.45 eV off for electrons and 0.53 for holes (root mean square), with the largest misses on wide gaps. Their differences between two substrates under one metal beat predicting none, though for electrons only narrowly without the gaps of over 5 eV, but those between two metals on one substrate didn't: they were 0.44 eV off against 0.38, though 70% of those measured at 0.2 eV or more had the right sign. The works were compared with those of 62 pairs, mostly from liquid drops on ceramics or glass and then raised by 28% (the median by which the solid metals' calculated surface energies exceed their liquids' measured surface tensions), and were 0.76 J/m² too high on average, most of all on nitrides, SiC and diamond, and their differences were worse than predicting none (1.04 against 0.54 J/m²). The dipole is unchecked. Where two metals' barriers were calculated to differ by 0.65 eV or more, the measured difference was typically a third of that, so a ranking of metals is the calculation's, and may not hold in real contacts. The 25 electron barriers that were calculated at 0.6 eV or less, with 1.5 eV or more for holes, were 0.5 eV too low on average. About a fifth of the library was added after this comparison: most of its magnets, ordered alloys and semimetals, every crystal of over 24 atoms, and those with Pr, Nd or a noble gas. Eleven electron barriers with those metals, seven of them Cr's, were then 0.77 eV off, or 0.43 without Cr on BN, which was 2.2 eV too low. Three more were stopped unfinished.", "properties": {"electron barrier": {"bar": "missed, with an error in a change of substrate of 0.63 eV, against a bar of 0.40 and 1.31 for predicting no change", "least_change_taken_as_resolved": "0.65 eV"}, "hole barrier": {"bar": "missed, with an error in a change of substrate of 0.80 eV, against a bar of 0.40 and 1.71 for predicting no change", "least_change_taken_as_resolved": "0.8 eV"}}, "failed": {"a barrier's change between two metals on one substrate": "an error of 0.44 eV, against a bar of 0.40 and 0.38 for predicting no change", "work of separation": "an error in a change of 1.04 J/m², against a bar of 0.45 and 0.54 for predicting no change"}}, "known_limit": "Against measurements of liquid metals on crystals with a gap, this method's works of separation did worse than predicting no change. They are those of ideal, clean faces, and can be many times the measured ones, above all on diamond, SiC and nitrides.", "warnings": ["Nothing tests how far the two crystals would react in time, or whether this interface could be grown. Other faces, endings or oxygen contents can give very different values."], "caution": "Some of these results are doubtful; see the notes after them.", "substrate": {"formula": "GeSe", "space_group": "Pnma", "lattice_lengths_A": [10.904, 3.785, 4.571], "face": "(100)", "cells_in_the_ending": 1, "outer_planes_before_relaxing": "GeSe, GeSe at 2.6 Å", "on_the_relaxed_bare_face": "each element's outermost atom lies at a depth of 0.0 Å for Ge and 0.2 Å for Se", "hse06_gap_eV": 1.33, "r2scan_rvv10_gap_without_spin_orbit_coupling_eV": 1.04, "spin_orbit_coupling_included": true, "bare_ionisation_energy_eV": 4.97, "bare_electron_affinity_eV": 3.64}, "film": {"formula": "Ni3Ge", "space_group": "Pm-3m", "lattice_lengths_A": [3.523, 3.523, 3.523], "face": "(110)", "cells_in_the_ending": 1, "outer_planes_before_relaxing": "Ni₂, NiGe at 1.2 Å, Ni₂ at 2.5 Å", "on_the_relaxed_bare_face": "each element's outermost atom lies at a depth of 0.0 Å for Ni and 1.0 Å for Ge", "note": "The lattice lengths are the unstrained crystal's, and the bare levels the strained film's.", "bare_work_function_eV": 4.47}, "fit": "4 cells of Ni₃Ge(110) on 4 of GeSe(100), with [1-11] along [011], in 69.2 Å² and 160 atoms; the film is strained by +1.6% and −3.0% in the plane and +0.6% along its normal", "values": {"electron_barrier_eV": 0.34, "hole_barrier_eV": 0.99, "work_of_separation_J_per_m2": 2.71, "shortest_distance_across_A": 2.24, "interface_dipole_eV": 0.49}, "standard_errors": {}, "definitions": {"electron_barrier_eV": "The substrate's conduction edge less the Fermi level.", "hole_barrier_eV": "The Fermi level less the substrate's valence edge.", "work_of_separation_J_per_m2": "The energy to part the interface into two relaxed slabs, with the film still strained.", "shortest_distance_across_A": "The shortest distance between an atom of the substrate and one of the film.", "interface_dipole_eV": "How far joining raises the film's levels against the substrate's, from where a common vacuum level puts them."}, "search": ["the learned potential PET-MAD, with D3's dispersion, relaxed 32 placings of 2 pairs of endings, and has a work of separation of 2.78 J/m² for this one", "GeSe ends, before relaxing and in one cell of its face, in GeSe, GeSe at 2.6 Å", "Ni₃Ge ends, before relaxing and in one cell of its face, in Ni₂, NiGe at 1.2 Å, Ni₂ at 2.5 Å"], "other_endings": [], "bonding": "shortest distance across 2.24 Å (Ni–Ge, the film's atom first); contacts within 1.17 times their covalent radii and 0.7 Å of both atoms' shortest: Ni–Ge 20.2 per nm² at 2.24–2.50 Å, Ni–Se 14.4 per nm² at 2.27–2.61 Å", "structure": {"cell_A": [[3.785, 4.571, 0.0], [-7.571, 9.142, 0.0], [0.0, 0.0, 50.4]], "symbols": "Ge Se Se Ge Ge Se Se Ge Ge Se Se Ge Ge Se Se Ge Ge Se Se Ge Ge Se Se Ge Ge Se Se Ge Ge Se Se Ge Ge Se Se Ge Ge Se Se Ge Ge Se Se Ge Ge Se Se Ge Ge Se Se Ge Ge Se Se Ge Ge Se Se Ge Ge Se Se Ge Ge Se Se Ge Ge Se Se Ge Ge Se Se Ge Ge Se Se Ge Ni Ge Ni Ni Ni Ge Ni Ni Ni Ge Ni Ni Ni Ge Ni Ni Ni Ge Ni Ni Ni Ge Ni Ni Ni Ge Ni Ni Ni Ge Ni Ni Ni Ge Ni Ni Ni Ge Ni Ni Ni Ge Ni Ni Ni Ge Ni Ni Ni Ge Ni Ni Ni Ge Ni Ni Ni Ge Ni Ni Ni Ge Ni Ni Ni Ge Ni Ni Ni Ge Ni Ni Ni Ge Ni Ni Ni Ge Ni Ni", "substrate_atoms": 80, "positions_from_the_learned_potential_A": [[-0.95, 7.39, 6.53], [-2.84, 9.11, 6.74], [-0.95, 6.83, 9.0], [-2.84, 5.12, 9.22], [-0.95, 8.61, 12.04], [-2.84, 6.91, 12.31], [-0.95, 4.62, 14.54], [-2.84, 6.33, 14.81], [-0.95, 7.39, 17.5], [-2.84, 9.09, 17.76], [-0.95, 6.81, 19.99], [-2.84, 5.1, 20.26], [-0.95, 8.61, 22.95], [-2.84, 6.91, 23.22], [-0.95, 4.62, 25.45], [-2.84, 6.33, 25.71], [-0.88, 7.6, 27.89], [-2.84, 9.24, 28.61], [-1.45, 6.61, 30.72], [-3.26, 4.12, 31.62], [-4.74, 7.39, 6.53], [-6.63, 9.11, 6.74], [-4.73, 6.83, 9.0], [-2.84, 9.69, 9.22], [-4.73, 8.61, 12.04], [-2.84, 11.48, 12.31], [-0.95, 9.19, 14.54], [-2.84, 10.9, 14.81], [-4.73, 7.39, 17.5], [-6.62, 9.09, 17.76], [-4.73, 6.81, 19.99], [-2.84, 9.67, 20.26], [-4.73, 8.61, 22.95], [-2.84, 11.48, 23.22], [-0.95, 9.19, 25.45], [-2.84, 10.9, 25.71], [-4.68, 7.41, 28.82], [-6.63, 9.03, 28.64], [-4.68, 7.51, 31.48], [-2.25, 8.91, 30.95], [-4.74, 11.96, 6.53], [0.94, 4.54, 6.74], [-4.73, 11.4, 9.0], [-6.63, 9.69, 9.22], [2.84, 4.04, 12.04], [0.95, 2.34, 12.31], [-4.73, 9.19, 14.54], [0.95, 1.75, 14.81], [-4.73, 11.96, 17.5], [0.95, 4.52, 17.76], [-4.73, 11.38, 19.99], [-6.62, 9.67, 20.26], [2.84, 4.04, 22.95], [0.95, 2.34, 23.22], [-4.73, 9.19, 25.45], [0.95, 1.75, 25.71], [-4.85, 12.05, 28.54], [1.15, 4.91, 28.89], [-4.66, 11.16, 31.06], [-6.94, 9.66, 30.99], [-0.95, 2.82, 6.53], [-2.84, 4.54, 6.74], [-0.95, 2.26, 9.0], [0.94, 5.12, 9.22], [-0.95, 4.04, 12.04], [0.95, 6.91, 12.31], [2.84, 4.62, 14.54], [0.95, 6.33, 14.81], [-0.95, 2.82, 17.5], [-2.84, 4.52, 17.76], [-0.95, 2.23, 19.99], [0.95, 5.1, 20.26], [-0.95, 4.04, 22.95], [0.95, 6.91, 23.22], [2.84, 4.62, 25.45], [0.95, 6.33, 25.71], [-0.79, 3.27, 28.28], [-2.92, 4.5, 28.85], [-0.5, 2.65, 30.8], [1.31, 5.18, 31.58], [-5.25, 10.94, 43.85], [-2.89, 11.51, 43.87], [-5.97, 8.93, 42.73], [3.04, 3.8, 42.73], [-2.88, 11.51, 41.43], [-5.25, 10.93, 41.44], [3.03, 3.79, 40.2], [-5.96, 8.93, 40.2], [-5.25, 10.93, 38.96], [-2.88, 11.51, 38.96], [-5.97, 8.93, 37.73], [3.03, 3.79, 37.7], [-2.89, 11.5, 36.47], [-5.25, 10.94, 36.47], [3.06, 3.79, 35.18], [-5.95, 8.94, 35.27], [-5.27, 10.96, 33.98], [-2.91, 11.45, 34.01], [-5.99, 8.85, 32.85], [2.96, 3.81, 32.54], [1.37, 5.22, 43.85], [-0.05, 1.22, 43.87], [0.66, 3.22, 42.73], [-1.69, 2.65, 42.73], [-0.04, 1.22, 41.43], [1.38, 5.22, 41.44], [-1.7, 2.65, 40.2], [0.67, 3.22, 40.2], [1.38, 5.22, 38.96], [-0.04, 1.22, 38.96], [0.66, 3.22, 37.72], [-1.7, 2.65, 37.71], [-0.05, 1.22, 36.46], [1.38, 5.22, 36.49], [-1.69, 2.67, 35.21], [0.68, 3.23, 35.23], [1.42, 5.23, 34.01], [-0.03, 1.21, 34.0], [0.59, 3.28, 32.76], [-1.75, 2.68, 32.7], [-3.36, 4.08, 43.85], [-0.99, 4.65, 43.87], [-0.29, 6.65, 42.73], [-2.64, 6.08, 42.73], [-0.99, 4.65, 41.43], [-3.36, 4.08, 41.44], [-2.65, 6.08, 40.2], [-0.28, 6.65, 40.2], [-3.36, 4.08, 38.96], [-0.99, 4.65, 38.96], [-0.28, 6.65, 37.71], [-2.65, 6.08, 37.71], [-0.99, 4.65, 36.46], [-3.35, 4.08, 36.49], [-2.65, 6.08, 35.22], [-0.28, 6.64, 35.2], [-3.38, 4.08, 34.02], [-1.0, 4.67, 33.99], [-0.24, 6.59, 32.67], [-2.59, 6.09, 32.72], [-4.31, 7.51, 43.85], [-1.94, 8.08, 43.87], [-1.24, 10.08, 42.73], [-3.59, 9.51, 42.73], [-1.94, 8.08, 41.43], [-4.3, 7.51, 41.44], [-3.59, 9.51, 40.2], [-1.23, 10.08, 40.2], [-4.3, 7.51, 38.96], [-1.94, 8.08, 38.96], [-1.23, 10.08, 37.71], [-3.6, 9.5, 37.7], [-1.93, 8.08, 36.46], [-4.3, 7.5, 36.48], [-3.6, 9.5, 35.2], [-1.23, 10.08, 35.21], [-4.29, 7.5, 34.0], [-1.95, 8.11, 34.01], [-1.17, 10.04, 32.63], [-3.67, 9.57, 32.62]], "relaxed_positions_A": [[-0.95, 7.39, 6.53], [-2.84, 9.11, 6.74], [-0.95, 6.83, 9.0], [-2.84, 5.12, 9.22], [-0.95, 8.61, 12.04], [-2.84, 6.91, 12.31], [-0.95, 4.62, 14.54], [-2.84, 6.33, 14.81], [-0.95, 7.39, 17.5], [-2.84, 9.09, 17.76], [-0.95, 6.81, 19.99], [-2.84, 5.1, 20.26], [-0.95, 8.61, 22.95], [-2.84, 6.91, 23.22], [-0.95, 4.62, 25.45], [-2.84, 6.33, 25.71], [-0.87, 7.5, 27.98], [-2.79, 9.21, 28.57], [-1.49, 6.59, 30.7], [-3.29, 4.13, 31.63], [-4.74, 7.39, 6.53], [-6.63, 9.11, 6.74], [-4.73, 6.83, 9.0], [-2.84, 9.69, 9.22], [-4.73, 8.61, 12.04], [-2.84, 11.48, 12.31], [-0.95, 9.19, 14.54], [-2.84, 10.9, 14.81], [-4.73, 7.39, 17.5], [-6.62, 9.09, 17.76], [-4.73, 6.81, 19.99], [-2.84, 9.67, 20.26], [-4.73, 8.61, 22.95], [-2.84, 11.48, 23.22], [-0.95, 9.19, 25.45], [-2.84, 10.9, 25.71], [-4.68, 7.39, 28.75], [-6.65, 9.01, 28.61], [-4.65, 7.53, 31.41], [-2.26, 8.92, 30.94], [-4.74, 11.96, 6.53], [0.94, 4.54, 6.74], [-4.73, 11.4, 9.0], [-6.63, 9.69, 9.22], [2.84, 4.04, 12.04], [0.95, 2.34, 12.31], [-4.73, 9.19, 14.54], [0.95, 1.75, 14.81], [-4.73, 11.96, 17.5], [0.95, 4.52, 17.76], [-4.73, 11.38, 19.99], [-6.62, 9.67, 20.26], [2.84, 4.04, 22.95], [0.95, 2.34, 23.22], [-4.73, 9.19, 25.45], [0.95, 1.75, 25.71], [-4.87, 12.04, 28.49], [1.11, 4.89, 28.83], [-4.67, 11.13, 30.95], [-6.94, 9.65, 30.97], [-0.95, 2.82, 6.53], [-2.84, 4.54, 6.74], [-0.95, 2.26, 9.0], [0.94, 5.12, 9.22], [-0.95, 4.04, 12.04], [0.95, 6.91, 12.31], [2.84, 4.62, 14.54], [0.95, 6.33, 14.81], [-0.95, 2.82, 17.5], [-2.84, 4.52, 17.76], [-0.95, 2.23, 19.99], [0.95, 5.1, 20.26], [-0.95, 4.04, 22.95], [0.95, 6.91, 23.22], [2.84, 4.62, 25.45], [0.95, 6.33, 25.71], [-0.8, 3.23, 28.26], [-2.92, 4.47, 28.82], [-0.49, 2.66, 30.8], [1.33, 5.17, 31.57], [-5.25, 10.93, 43.86], [-2.89, 11.5, 43.88], [-5.97, 8.93, 42.74], [3.04, 3.79, 42.74], [-2.88, 11.5, 41.43], [-5.25, 10.93, 41.44], [3.03, 3.79, 40.21], [-5.96, 8.93, 40.21], [-5.25, 10.93, 38.96], [-2.88, 11.5, 38.96], [-5.97, 8.93, 37.72], [3.03, 3.78, 37.69], [-2.89, 11.49, 36.45], [-5.26, 10.93, 36.46], [3.06, 3.79, 35.15], [-5.94, 8.92, 35.25], [-5.26, 10.94, 33.97], [-2.91, 11.45, 33.97], [-5.99, 8.84, 32.83], [2.95, 3.75, 32.5], [1.37, 5.22, 43.86], [-0.05, 1.22, 43.88], [0.65, 3.21, 42.74], [-1.7, 2.65, 42.74], [-0.04, 1.22, 41.43], [1.38, 5.22, 41.44], [-1.7, 2.65, 40.21], [0.67, 3.22, 40.21], [1.38, 5.22, 38.96], [-0.04, 1.22, 38.96], [0.66, 3.21, 37.71], [-1.7, 2.64, 37.71], [-0.05, 1.22, 36.45], [1.38, 5.22, 36.48], [-1.69, 2.66, 35.2], [0.68, 3.23, 35.23], [1.42, 5.23, 33.99], [-0.01, 1.2, 33.98], [0.6, 3.27, 32.77], [-1.75, 2.7, 32.68], [-3.36, 4.07, 43.86], [-0.99, 4.64, 43.88], [-0.29, 6.64, 42.74], [-2.64, 6.08, 42.74], [-0.99, 4.65, 41.43], [-3.36, 4.07, 41.44], [-2.65, 6.07, 40.21], [-0.28, 6.64, 40.21], [-3.36, 4.07, 38.96], [-0.99, 4.64, 38.96], [-0.28, 6.64, 37.71], [-2.65, 6.08, 37.72], [-0.99, 4.65, 36.46], [-3.35, 4.07, 36.49], [-2.65, 6.07, 35.23], [-0.28, 6.63, 35.19], [-3.38, 4.06, 34.01], [-1.0, 4.66, 33.99], [-0.24, 6.58, 32.63], [-2.6, 6.07, 32.75], [-4.31, 7.5, 43.86], [-1.94, 8.07, 43.88], [-1.24, 10.07, 42.74], [-3.59, 9.5, 42.74], [-1.94, 8.07, 41.43], [-4.3, 7.5, 41.44], [-3.59, 9.5, 40.21], [-1.23, 10.07, 40.21], [-4.3, 7.5, 38.96], [-1.94, 8.07, 38.96], [-1.23, 10.07, 37.7], [-3.6, 9.5, 37.7], [-1.93, 8.07, 36.46], [-4.3, 7.49, 36.48], [-3.6, 9.49, 35.2], [-1.23, 10.07, 35.19], [-4.3, 7.48, 34.0], [-1.96, 8.1, 33.99], [-1.17, 10.09, 32.62], [-3.65, 9.55, 32.65]], "largest_force_eV_per_A": 0.024}, "notes_on_the_results": {"warnings": ["The calculated cell of GeSe differs in shape from its measured one by over 5%, so the fit and the strains may not be the real crystal's."]}, "run_times": ["structure search with the learned potential PET-MAD and D3 (160 atoms): 318 s on 16 vCPUs (AMD EPYC).", "r²SCAN+rVV10 potentials and edges of a bulk crystal in our DFT code (8 atoms): 7 s on 16 vCPUs (AMD EPYC).", "HSE06 band edges of a bulk crystal in our DFT code (8 atoms): 10 s on 16 vCPUs (AMD EPYC).", "r²SCAN+rVV10 relaxation of a slab in our DFT code, 3 runs (80 to 160 atoms): 104 to 1,262 s each on 16 vCPUs (AMD EPYC).", "r²SCAN+rVV10 single point of a slab in our DFT code (160 atoms): 725 s on 60 vCPUs (Intel Xeon).", "r²SCAN+rVV10 single point of a slab in our DFT code, 2 runs (80 atoms): 95 to 220 s each on 16 vCPUs (AMD EPYC)."]}